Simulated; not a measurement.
{"formula": "CaMgSe2", "space_group": "R-3m", "property": "point defect", "of": {"defect": "Li on Mg's site"}, "method": {"name": "r²SCAN supercell at one k-point, searched from several starting structures in PBEsol, corrected for its size, and set against HSE06's band edges", "program": "VASP 6.6.1, with our DFT code for the band edges and the permittivity, and pydefect 0.10.1 for the correction", "known_error": "Twenty-four acceptors' levels were 0.26 eV from measured ones on average, and mostly too deep, and localised holes were up to 0.8 eV too deep; formation energies were 0.5 eV off for Schottky and Frenkel pairs, nearly all in halides, and a like calculation of neutral oxygen vacancies was 0.8 eV off."}, "notes": ["Charges from +1 to −1 were calculated, in a supercell of 48 atoms whose images lie 10.7 Å apart. There, at one mean-value k-point, away from Γ, VASP relaxed ten defect structures with PBEsol, and then, with r²SCAN, the best at each charge that the defect held. A relaxation stops, often at its first step in the second functional, once it is predicted to gain under 4 meV more in the first or 8 meV in the second, and that gain is counted. One that runs out of steps may have up to 50 meV left. The size correction (after Kumagai and Oba) uses a static permittivity of 13.6 to 13.7 by axis.", "The remaining notes are on the crystal's structure and ground state.", "The gap in r²SCAN is typically 20 to 30% too narrow, by our tests."], "caution": "Some of these results are doubtful; see the notes after them.", "structure": {"cell": {"a": 4.034, "c": 19.771}, "sites": [["Ca", "3a", 0, 0, 0], ["Mg", "3b", 0, 0, 0.5], ["Se", "6c", 0, 0, 0.2433]], "relaxed_in": "r²SCAN", "starting_structure": "a calculated one from the Alexandria database"}, "values": {"host_band_gap_eV": 3.37, "stable_charges": [0, -1], "further_charges_may_be_stable": true, "transition_levels": [{"charges": "0/-1", "above_valence_band_eV": 0.08, "below_conduction_band_eV": 3.28}], "formation_energy_with_fermi_level_at_valence_band_top_eV": {"0": 1.12, "-1": 1.2}, "formation_energy_with_fermi_level_in_mid_gap_eV": -0.48, "growth_for_these_energies": {"favours_the_defect": "most", "chemical_potentials_from_elements_at_0_K_eV": {"Li": -2.13, "Mg": -2.91}, "in_equilibrium_with": ["the phases into which the crystal would decompose, in its place", "solid MgSe from the Materials Project", "solid Li₂Se from the Materials Project", "solid MgSe₂ from the Materials Project"]}, "unpaired_electrons": {"0": 1, "-1": 0}}, "ground_state": {"method": "r²SCAN", "program": "our DFT code", "energy_above_hull_meV_per_atom": 27, "magnetic_order": "none"}, "notes_on_the_results": {"notes": ["Aligned by the mean electrostatic potential, HSE06's valence-band top lies 0.31 eV below r²SCAN's, and its conduction-band bottom 0.15 eV above r²SCAN's, whose gap is 2.90 eV with the supercell's settings. Unless it is said below, a deep level stays put while those edges move, so its depth changes by that edge's shift.", "At the level (0/−1) the hole is localised on a pair of Se that were 3.87 Å apart, though it is at the point of spreading. Its energy is taken from the orbital that it empties, in the distorted cell with that orbital filled, since r²SCAN would spread it out, and moves with the valence-band top from r²SCAN to HSE06. It isn't known whether the defect can turn positive, since no starting structure put a second hole into the first one's distortion.", "At a charge of −1, it has 6 Se at 2.80 to 2.86 Å, where Mg had 6 Se at 2.78 Å. At a charge of 0 the defect has the localised hole. It is shared by two Se, which close from 3.87 to 3.32 Å and hold 36% of its orbital each.", "These energies put the crystal 27 meV per atom above its competing phases of other formulas, which is within the functional's error, so it is taken as level with them, which narrows the chemical potentials' range or fixes them.", "These further numbers aren't settled. The distortion that traps the hole costs 0.93 eV, so that its light would peak at 2.35 eV.", "With the Fermi level less than 2.17 eV below the conduction-band bottom its energy is below zero, so it would form until it had pushed the Fermi level back.", "Only the nearest neighbours are listed, so longer bonds may be left out. HSE06 often makes so wide a gap too narrow, by a few tenths of an eV or, in the widest, by over 2 eV, so levels may lie further from one edge or both than is given, and one just inside the true gap may be missed. The edges' error also passes into the formation energies of charged states, and of those with a shallow or localised carrier."]}, "run_times": {"this_property": ["Our DFT code, r²SCAN single point (4 atoms, 108 k-points): 3 s on 4 vCPUs (Intel Xeon).", "Our DFT code, HSE06 single point (4 atoms, 108 k-points): 6 s on 16 vCPUs (Intel Xeon).", "Our DFT code, r²SCAN single point with band energies (4 atoms, 196 k-points, bands at 4 k-points): 4 s on 4 vCPUs (Intel Xeon).", "Our DFT code, r²SCAN DFPT Γ-point phonons, permittivity and Born charges with their ground state (4 atoms, 108 k-points, further k-points of its own for the field's response): 26 s on 4 vCPUs (AMD EPYC).", "pydefect, finite-size charge corrections, 13 runs: 2 to 3 s each on 4 vCPUs (AMD EPYC), summing to 37 s.", "Its runs, timed or not, include those on the perfect crystal, and any on an element, but not those behind its hull of competing phases."]}}